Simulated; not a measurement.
{"material": "amorphous Ta₀.₇Zr₀.₃O₂.₃₅ on Ge", "family": "amorphous insulators on silicon, germanium and other cubic channels", "design": {"channel": "Ge", "host": "Ta", "guest": "Zr", "share": 0.3, "nitrogen": 0}, "what": "one periodic stack of amorphous Ta₀.₇Zr₀.₃O₂.₃₅ and Ge(001), with two interfaces", "formula": "Ta26Zr11Ge88O103", "method": "A stack is periodic, with two abrupt interfaces on Ge(001), and has no native oxide, interlayer, hydrogen or fixed charge. The insulator has just enough extra anions to take the electrons of the faces' cut bonds. The insulator was melted and quenched between the faces by the learned potential PET-MAD, with every mass set to 25 u, under restraints that keep the channel whole, its back bonds free of anions, the anions apart and the film unpolarised. Then r²SCAN relaxed it for up to about eight steps at one k-point, with the channel's inner planes held, and lined up the two sides by the potentials at their atoms. The insulator's edges are medians over 6 cells of the glass alone, which PET-MAD quenched and r²SCAN relaxed. They are from PBE0 with 1/ε∞ of exact exchange, in one snapshot of PET-MAD's zero-point and 300 K vibrations. The channel's edges are HSE06's at r²SCAN's lattice, with the valence edge raised as spin–orbit coupling raises r²SCAN's. The code is our DFT code, but for the channel's lattice and spin–orbit shift and the glass's ε∞, which are VASP's.", "check_against_measurements": {"summary": "This method failed its check, against internal photoemission from one group on 12 channels and photoemission from seven groups on silicon. Between channels, a change in the insulator's conduction edge over the channel's valence edge was 0.68 eV off (root mean square), where 0.5 was allowed and predicting no change gives 0.70. A change of insulator was 0.69 eV off for electrons, against 0.64, and 0.87 for holes, against 0.92. Without silica, both were about twice as far off as predicting no change. Against internal photoemission, the conduction edges of insulators other than silica lay 0.5 eV too low on silicon, on average, and 0.5 eV too high on germanium. Barriers for holes were 0.7 eV too high on average, and Al₂O₃'s and HfO₂'s on silicon 0.9 to 2.3 eV too high. Nine of the alloy channels weren't compared, SiGe among them. The channel's gap, which the barrier for electrons subtracts, is unchecked, as are the density, the permittivity and the bonds.", "properties": {}}, "caveats": ["The potential feels no long-range field, and it sets where the ions near the interface end up, and so the interface's dipole. Melting eight pairs again in r²SCAN moved their mean barriers by up to 0.7 eV, and the standard errors leave that out.", "A stack has a gap if r²SCAN gives it over 0.3 eV at its one k-point. The others are averaged in, and the mean is unsound if they are the majority.", "By our own rule, a cell is partly crystallised if its cations' strongest Bragg peak is over half a perfect crystal's. Glassy ones have 0.15 to 0.4 of it, and some lie between.", "The hybrid's gaps of these glasses can miss those of real films by about 2 eV either way. Silica's is 9.9 eV against a measured 8.9 (Afanas'ev and Stesmans, 2000)."], "this_stack": {"electron_barrier_ev": 1.604, "hole_barrier_ev": 3.317, "r2scan_gap_at_one_k_point_ev": 0.883}, "mean_of_all_stacks": {"electron_barrier_ev": 1.791, "hole_barrier_ev": 3.133, "percent_with_a_gap": 90.0}, "partly_crystallised": false, "strongest_bragg_peak_of_the_cations": 0.185, "mean_atom_of_the_channel_faces": {"bonds_to_insulator_anions": 2.125, "bonds_to_insulator_cations": 0.0, "bonds_along_the_face": 0.0, "share_with_under_four_bonds": 0.0}, "largest_force_left_ev_angstrom": 0.052, "quench_ps": 13.8, "structure_from_learned_potential": {"lattice_angstrom": [[11.361, 0.0, 0.0], [0.0, 11.361, 0.0], [0.0, 0.0, 32.435]], "sites_fractional": [["Ge", 0.995, 0.9895, 0.4322], ["Ge", 0.2513, 0.2517, 0.4361], ["Ge", 0.0195, 0.5076, 0.4393], ["Ge", 0.2335, 0.7191, 0.4404], ["Ge", 0.5194, 0.0059, 0.4411], ["Ge", 0.7282, 0.22, 0.4387], ["Ge", 0.4845, 0.4733, 0.4387], ["Ge", 0.7999, 0.7743, 0.4369], ["Ge", 0.1215, 0.3726, 0.3924], ["Ge", 0.3781, 0.116, 0.396], ["Ge", 0.1355, 0.8683, 0.3949], ["Ge", 0.3743, 0.6184, 0.3954], ["Ge", 0.6307, 0.3694, 0.3956], ["Ge", 0.8703, 0.1211, 0.3927], ["Ge", 0.6315, 0.8649, 0.3979], ["Ge", 0.8928, 0.6261, 0.3925], ["Ge", 0.996, 0.2478, 0.3505], ["Ge", 0.2516, 0.9984, 0.3514], ["Ge", 0.0067, 0.7545, 0.3492], ["Ge", 0.2503, 0.4972, 0.3502], ["Ge", 0.4995, 0.2497, 0.3517], ["Ge", 0.7446, 0.9956, 0.3507], ["Ge", 0.5002, 0.7469, 0.3529], ["Ge", 0.7526, 0.5031, 0.3526], ["Ge", 0.125, 0.125, 0.3065], ["Ge", 0.375, 0.375, 0.3065], ["Ge", 0.125, 0.625, 0.3065], ["Ge", 0.375, 0.875, 0.3065], ["Ge", 0.625, 0.125, 0.3065], ["Ge", 0.875, 0.375, 0.3065], ["Ge", 0.625, 0.625, 0.3065], ["Ge", 0.875, 0.875, 0.3065], ["Ge", 0.0, 0.0, 0.2627], ["Ge", 0.25, 0.25, 0.2627], ["Ge", 0.0, 0.5, 0.2627], ["Ge", 0.25, 0.75, 0.2627], ["Ge", 0.5, 0.0, 0.2627], ["Ge", 0.75, 0.25, 0.2627], ["Ge", 0.5, 0.5, 0.2627], ["Ge", 0.75, 0.75, 0.2627], ["Ge", 0.125, 0.375, 0.2189], ["Ge", 0.375, 0.125, 0.2189], ["Ge", 0.125, 0.875, 0.2189], ["Ge", 0.375, 0.625, 0.2189], ["Ge", 0.625, 0.375, 0.2189], ["Ge", 0.875, 0.125, 0.2189], ["Ge", 0.625, 0.875, 0.2189], ["Ge", 0.875, 0.625, 0.2189], ["Ge", 0.0, 0.25, 0.1751], ["Ge", 0.25, 0.0, 0.1751], ["Ge", 0.0, 0.75, 0.1751], ["Ge", 0.25, 0.5, 0.1751], ["Ge", 0.5, 0.25, 0.1751], ["Ge", 0.75, 0.0, 0.1751], ["Ge", 0.5, 0.75, 0.1751], ["Ge", 0.75, 0.5, 0.1751], ["Ge", 0.125, 0.125, 0.1313], ["Ge", 0.375, 0.375, 0.1313], ["Ge", 0.125, 0.625, 0.1313], ["Ge", 0.375, 0.875, 0.1313], ["Ge", 0.625, 0.125, 0.1313], ["Ge", 0.875, 0.375, 0.1313], ["Ge", 0.625, 0.625, 0.1313], ["Ge", 0.875, 0.875, 0.1313], ["Ge", 0.0022, 0.9999, 0.0861], ["Ge", 0.2505, 0.2505, 0.0871], ["Ge", 0.997, 0.5073, 0.0857], ["Ge", 0.2511, 0.7513, 0.0861], ["Ge", 0.4978, 0.0037, 0.086], ["Ge", 0.7501, 0.2483, 0.0892], ["Ge", 0.5017, 0.5064, 0.0872], ["Ge", 0.748, 0.7484, 0.0867], ["Ge", 0.1312, 0.3856, 0.0456], ["Ge", 0.3754, 0.1306, 0.0407], ["Ge", 0.1242, 0.8704, 0.0403], ["Ge", 0.3937, 0.6482, 0.0429], ["Ge", 0.6295, 0.374, 0.047], ["Ge", 0.8829, 0.1387, 0.0453], ["Ge", 0.6229, 0.8757, 0.045], ["Ge", 0.8687, 0.6268, 0.0389], ["Ge", 0.0203, 0.2544, 0.0013], ["Ge", 0.2242, 0.0236, 0.998], ["Ge", 0.9671, 0.7811, 0.9953], ["Ge", 0.2741, 0.5054, 0.0067], ["Ge", 0.4791, 0.2879, 0.0017], ["Ge", 0.7674, 0.9942, 0.0087], ["Ge", 0.5269, 0.7625, 0.9862], ["Ge", 0.7801, 0.4582, 0.0006], ["O", 0.5313, 0.4746, 0.9031], ["Ta", 0.0388, 0.5706, 0.7482], ["O", 0.1096, 0.6341, 0.4541], ["Ta", 0.1849, 0.1251, 0.7101], ["O", 0.3645, 0.3336, 0.5689], ["Ta", 0.184, 0.0087, 0.886], ["O", 0.2689, 0.9913, 0.7197], ["Zr", 0.0149, 0.8557, 0.5699], ["O", 0.9181, 0.2295, 0.7868], ["O", 0.1171, 0.1279, 0.0104], ["O", 0.5313, 0.2466, 0.954], ["Ta", 0.5761, 0.7862, 0.8292], ["O", 0.8031, 0.1589, 0.6353], ["O", 0.3987, 0.0939, 0.5767], ["Ta", 0.3667, 0.3754, 0.5134], ["Zr", 0.6357, 0.316, 0.9095], ["Ta", 0.0631, 0.2671, 0.8052], ["O", 0.0837, 0.6681, 0.8594], ["O", 0.9125, 0.9261, 0.8022], ["Zr", 0.752, 0.2432, 0.8084], ["O", 0.8736, 0.7793, 0.8564], ["O", 0.6672, 0.6048, 0.7157], ["O", 0.6004, 0.3982, 0.6904], ["O", 0.2366, 0.2468, 0.493], ["Ta", 0.7645, 0.6648, 0.5371], ["O", 0.6769, 0.8062, 0.5528], ["O", 0.7617, 0.9845, 0.6778], ["Zr", 0.232, 0.7118, 0.8287], ["Ta", 0.4614, 0.2993, 0.6984], ["O", 0.2222, 0.8252, 0.7824], ["O", 0.0457, 0.8282, 0.6311], ["O", 0.3855, 0.4079, 0.9855], ["Ta", 0.8847, 0.3811, 0.5015], ["O", 0.6518, 0.6018, 0.578], ["O", 0.498, 0.4746, 0.4937], ["O", 0.8953, 0.8871, 0.4582], ["O", 0.0564, 0.2561, 0.9462], ["O", 0.0462, 0.0002, 0.5359], ["O", 0.4743, 0.9824, 0.4941], ["O", 0.5814, 0.7078, 0.8796], ["Ta", 0.7514, 0.4493, 0.7175], ["O", 0.2727, 0.594, 0.6031], ["Zr", 0.6884, 0.7957, 0.6864], ["O", 0.6901, 0.0525, 0.9651], ["O", 0.0119, 0.1134, 0.6976], ["O", 0.1398, 0.1671, 0.766], ["O", 0.8063, 0.2779, 0.9182], ["O", 0.0003, 0.3249, 0.8598], ["Ta", 0.8286, 0.779, 0.7904], ["Ta", 0.8491, 0.1426, 0.6926], ["O", 0.8033, 0.8058, 0.7351], ["O", 0.0546, 0.4081, 0.7698], ["O", 0.7639, 0.119, 0.7429], ["O", 0.2137, 0.0086, 0.9427], ["Ta", 0.9521, 0.6679, 0.8937], ["O", 0.7483, 0.9237, 0.8968], ["O", 0.5271, 0.1673, 0.7223], ["O", 0.7455, 0.6943, 0.4804], ["Ta", 0.6402, 0.6061, 0.9221], ["O", 0.6939, 0.6844, 0.806], ["O", 0.8739, 0.9018, 0.9847], ["O", 0.8244, 0.7188, 0.6542], ["O", 0.0559, 0.712, 0.7137], ["O", 0.0152, 0.9831, 0.8868], ["O", 0.9454, 0.655, 0.7863], ["O", 0.0797, 0.0958, 0.4616], ["O", 0.2285, 0.8684, 0.8656], ["Zr", 0.4903, 0.581, 0.6995], ["O", 0.6343, 0.1034, 0.4557], ["O", 0.2754, 0.5072, 0.5206], ["O", 0.823, 0.115, 0.8487], ["O", 0.8638, 0.4312, 0.446], ["O", 0.3066, 0.3792, 0.9047], ["Ta", 0.5761, 0.7419, 0.595], ["O", 0.2404, 0.5652, 0.957], ["O", 0.1993, 0.3518, 0.6253], ["O", 0.4326, 0.7543, 0.8043], ["Ta", 0.7398, 0.0148, 0.6147], ["O", 0.4319, 0.4394, 0.7431], ["O", 0.0389, 0.4412, 0.4897], ["O", 0.8286, 0.3069, 0.6961], ["O", 0.3785, 0.4752, 0.6671], ["O", 0.1815, 0.1694, 0.5682], ["Ta", 0.875, 0.9653, 0.8576], ["O", 0.2293, 0.3511, 0.8126], ["Ta", 0.5109, 0.0943, 0.5361], ["Ta", 0.2205, 0.5006, 0.6451], ["Ta", 0.4834, 0.0812, 0.8375], ["Ta", 0.6135, 0.9864, 0.9193], ["O", 0.732, 0.393, 0.7685], ["Ta", 0.9526, 0.348, 0.9147], ["Zr", 0.6137, 0.025, 0.7513], ["O", 0.4322, 0.2428, 0.646], ["O", 0.3106, 0.7449, 0.4857], ["O", 0.6181, 0.1279, 0.8048], ["O", 0.9695, 0.2478, 0.5286], ["O", 0.7887, 0.6068, 0.8981], ["O", 0.5557, 0.8791, 0.7227], ["O", 0.9931, 0.7468, 0.9419], ["O", 0.4703, 0.6435, 0.9492], ["O", 0.1451, 0.153, 0.8509], ["O", 0.6704, 0.7064, 0.9684], ["Ta", 0.987, 0.7044, 0.6613], ["O", 0.5279, 0.9284, 0.8643], ["O", 0.8651, 0.9502, 0.5915], ["Zr", 0.29, 0.675, 0.5437], ["O", 0.0585, 0.5726, 0.6394], ["O", 0.1945, 0.5857, 0.782], ["O", 0.6482, 0.0747, 0.569], ["O", 0.1688, 0.4996, 0.7073], ["O", 0.7661, 0.2657, 0.4886], ["O", 0.3291, 0.615, 0.872], ["O", 0.6327, 0.8809, 0.6281], ["Zr", 0.2925, 0.2638, 0.8611], ["Zr", 0.3609, 0.8538, 0.7502], ["O", 0.9031, 0.5294, 0.7145], ["O", 0.4454, 0.9969, 0.7875], ["O", 0.1548, 0.771, 0.5535], ["O", 0.5555, 0.6888, 0.6526], ["O", 0.681, 0.901, 0.8015], ["O", 0.3645, 0.3642, 0.4473], ["O", 0.3837, 0.7008, 0.7202], ["O", 0.9071, 0.7227, 0.5539], ["O", 0.9066, 0.3814, 0.9824], ["O", 0.492, 0.2362, 0.512], ["O", 0.6845, 0.3391, 0.8513], ["O", 0.8143, 0.4988, 0.5329], ["O", 0.4333, 0.7547, 0.5699], ["O", 0.4406, 0.2436, 0.8319], ["Ta", 0.3647, 0.5319, 0.9183], ["Zr", 0.2622, 0.4285, 0.7563], ["O", 0.6915, 0.461, 0.9544], ["Ta", 0.0938, 0.1485, 0.5195], ["O", 0.3415, 0.0852, 0.875], ["O", 0.5111, 0.887, 0.9504], ["O", 0.9845, 0.5099, 0.9137], ["Ta", 0.2974, 0.2155, 0.6074], ["O", 0.2908, 0.2692, 0.718], ["O", 0.583, 0.1304, 0.8895], ["O", 0.2224, 0.1333, 0.6525]]}, "structure_after_r2scan": {"lattice_angstrom": [[11.361, 0.0, 0.0], [0.0, 11.361, 0.0], [0.0, 0.0, 32.435]], "sites_fractional": [["Ge", 0.9907, 0.9832, 0.431], ["Ge", 0.2488, 0.2541, 0.4344], ["Ge", 0.0285, 0.5258, 0.4375], ["Ge", 0.2479, 0.7284, 0.4379], ["Ge", 0.5103, 0.0044, 0.4398], ["Ge", 0.7216, 0.2126, 0.4409], ["Ge", 0.4828, 0.471, 0.4378], ["Ge", 0.7877, 0.7789, 0.4352], ["Ge", 0.1172, 0.3755, 0.3933], ["Ge", 0.3731, 0.1168, 0.3956], ["Ge", 0.1352, 0.8685, 0.3941], ["Ge", 0.3802, 0.6181, 0.3943], ["Ge", 0.629, 0.3632, 0.3973], ["Ge", 0.8677, 0.1216, 0.3943], ["Ge", 0.6258, 0.87, 0.396], ["Ge", 0.8834, 0.6255, 0.3946], ["Ge", 0.9943, 0.2476, 0.3507], ["Ge", 0.2496, 0.9983, 0.35], ["Ge", 0.0035, 0.7501, 0.3497], ["Ge", 0.2502, 0.4965, 0.3501], ["Ge", 0.4976, 0.249, 0.3513], ["Ge", 0.7453, 0.9982, 0.35], ["Ge", 0.5011, 0.7471, 0.3509], ["Ge", 0.7497, 0.4986, 0.3528], ["Ge", 0.125, 0.125, 0.3065], ["Ge", 0.375, 0.375, 0.3065], ["Ge", 0.125, 0.625, 0.3065], ["Ge", 0.375, 0.875, 0.3065], ["Ge", 0.625, 0.125, 0.3065], ["Ge", 0.875, 0.375, 0.3065], ["Ge", 0.625, 0.625, 0.3065], ["Ge", 0.875, 0.875, 0.3065], ["Ge", 0.0, 0.0, 0.2627], ["Ge", 0.25, 0.25, 0.2627], ["Ge", 0.0, 0.5, 0.2627], ["Ge", 0.25, 0.75, 0.2627], ["Ge", 0.5, 0.0, 0.2627], ["Ge", 0.75, 0.25, 0.2627], ["Ge", 0.5, 0.5, 0.2627], ["Ge", 0.75, 0.75, 0.2627], ["Ge", 0.125, 0.375, 0.2189], ["Ge", 0.375, 0.125, 0.2189], ["Ge", 0.125, 0.875, 0.2189], ["Ge", 0.375, 0.625, 0.2189], ["Ge", 0.625, 0.375, 0.2189], ["Ge", 0.875, 0.125, 0.2189], ["Ge", 0.625, 0.875, 0.2189], ["Ge", 0.875, 0.625, 0.2189], ["Ge", 0.0, 0.25, 0.1751], ["Ge", 0.25, 0.0, 0.1751], ["Ge", 0.0, 0.75, 0.1751], ["Ge", 0.25, 0.5, 0.1751], ["Ge", 0.5, 0.25, 0.1751], ["Ge", 0.75, 0.0, 0.1751], ["Ge", 0.5, 0.75, 0.1751], ["Ge", 0.75, 0.5, 0.1751], ["Ge", 0.125, 0.125, 0.1313], ["Ge", 0.375, 0.375, 0.1313], ["Ge", 0.125, 0.625, 0.1313], ["Ge", 0.375, 0.875, 0.1313], ["Ge", 0.625, 0.125, 0.1313], ["Ge", 0.875, 0.375, 0.1313], ["Ge", 0.625, 0.625, 0.1313], ["Ge", 0.875, 0.875, 0.1313], ["Ge", 0.0007, 0.0003, 0.086], ["Ge", 0.2499, 0.2497, 0.0871], ["Ge", 0.9964, 0.5071, 0.0859], ["Ge", 0.2503, 0.7511, 0.0865], ["Ge", 0.4971, 0.003, 0.0862], ["Ge", 0.7491, 0.2487, 0.0894], ["Ge", 0.5012, 0.5071, 0.0871], ["Ge", 0.7469, 0.7481, 0.0866], ["Ge", 0.1282, 0.3832, 0.0453], ["Ge", 0.3732, 0.128, 0.04], ["Ge", 0.122, 0.8683, 0.0401], ["Ge", 0.3897, 0.6461, 0.0422], ["Ge", 0.6267, 0.3729, 0.0468], ["Ge", 0.8791, 0.1377, 0.0446], ["Ge", 0.62, 0.8741, 0.0444], ["Ge", 0.8663, 0.6252, 0.0383], ["Ge", 0.0176, 0.2522, 0.0017], ["Ge", 0.2191, 0.0212, 0.9982], ["Ge", 0.9633, 0.7808, 0.9959], ["Ge", 0.2728, 0.5, 0.0077], ["Ge", 0.4776, 0.2843, 0.0022], ["Ge", 0.7641, 0.9927, 0.0087], ["Ge", 0.5209, 0.7586, 0.9873], ["Ge", 0.776, 0.4568, 0.0007], ["O", 0.525, 0.4707, 0.904], ["Ta", 0.0246, 0.5666, 0.7467], ["O", 0.1254, 0.6413, 0.451], ["Ta", 0.1711, 0.1189, 0.7085], ["O", 0.3511, 0.331, 0.5677], ["Ta", 0.175, 0.0037, 0.886], ["O", 0.2536, 0.9847, 0.719], ["Zr", 0.9903, 0.8528, 0.5661], ["O", 0.9051, 0.238, 0.7875], ["O", 0.108, 0.1212, 0.0091], ["O", 0.5271, 0.2392, 0.9542], ["Ta", 0.5645, 0.781, 0.8295], ["O", 0.7932, 0.1492, 0.6357], ["O", 0.3924, 0.0938, 0.5746], ["Ta", 0.357, 0.375, 0.5118], ["Zr", 0.6287, 0.312, 0.9096], ["Ta", 0.0535, 0.2635, 0.8051], ["O", 0.0738, 0.6619, 0.8588], ["O", 0.8991, 0.9232, 0.8013], ["Zr", 0.7383, 0.2385, 0.8077], ["O", 0.8664, 0.7769, 0.856], ["O", 0.6478, 0.6002, 0.7152], ["O", 0.5831, 0.3941, 0.6884], ["O", 0.2284, 0.2505, 0.4908], ["Ta", 0.7363, 0.6651, 0.5338], ["O", 0.6463, 0.8066, 0.5511], ["O", 0.7312, 0.9868, 0.6807], ["Zr", 0.2216, 0.7053, 0.8289], ["Ta", 0.4466, 0.2912, 0.6978], ["O", 0.2116, 0.8201, 0.7828], ["O", 0.0318, 0.8114, 0.6257], ["O", 0.3846, 0.4045, 0.9858], ["Ta", 0.8616, 0.386, 0.4953], ["O", 0.6276, 0.6023, 0.5768], ["O", 0.4885, 0.475, 0.4932], ["O", 0.8909, 0.8827, 0.4576], ["O", 0.0531, 0.2547, 0.9462], ["O", 0.0077, 0.0104, 0.5377], ["O", 0.4582, 0.9819, 0.4921], ["O", 0.5728, 0.7023, 0.8795], ["Ta", 0.732, 0.4441, 0.7169], ["O", 0.2388, 0.5926, 0.6006], ["Zr", 0.6692, 0.7875, 0.6862], ["O", 0.6861, 0.0481, 0.9644], ["O", 0.9977, 0.1071, 0.6967], ["O", 0.1245, 0.1643, 0.7645], ["O", 0.8005, 0.2759, 0.9166], ["O", 0.9985, 0.3232, 0.8605], ["Ta", 0.8164, 0.7761, 0.7895], ["Ta", 0.8348, 0.1386, 0.6932], ["O", 0.7876, 0.7999, 0.7341], ["O", 0.0456, 0.4049, 0.7686], ["O", 0.7546, 0.1167, 0.7449], ["O", 0.2083, 0.0035, 0.9425], ["Ta", 0.944, 0.6663, 0.8942], ["O", 0.7378, 0.9198, 0.8963], ["O", 0.516, 0.1598, 0.7206], ["O", 0.7206, 0.7049, 0.4778], ["Ta", 0.633, 0.6025, 0.923], ["O", 0.685, 0.6803, 0.8063], ["O", 0.87, 0.9005, 0.9846], ["O", 0.8057, 0.7131, 0.6534], ["O", 0.0406, 0.7037, 0.7101], ["O", 0.0055, 0.9815, 0.8862], ["O", 0.9366, 0.6553, 0.7849], ["O", 0.0804, 0.082, 0.4622], ["O", 0.2174, 0.8628, 0.8655], ["Zr", 0.4713, 0.5747, 0.6976], ["O", 0.6272, 0.0946, 0.4574], ["O", 0.2632, 0.5058, 0.5186], ["O", 0.8122, 0.1107, 0.8475], ["O", 0.8376, 0.4048, 0.4403], ["O", 0.3044, 0.373, 0.9043], ["Ta", 0.5516, 0.7405, 0.5941], ["O", 0.235, 0.5572, 0.9577], ["O", 0.1833, 0.3447, 0.6228], ["O", 0.4219, 0.7468, 0.8043], ["Ta", 0.7197, 0.0098, 0.6154], ["O", 0.4157, 0.4313, 0.7404], ["O", 0.0073, 0.4739, 0.488], ["O", 0.8106, 0.302, 0.6959], ["O", 0.3579, 0.4752, 0.6638], ["O", 0.1731, 0.1599, 0.5654], ["Ta", 0.8649, 0.9614, 0.8573], ["O", 0.2187, 0.3469, 0.8116], ["Ta", 0.5039, 0.0924, 0.5334], ["Ta", 0.1988, 0.4941, 0.6426], ["Ta", 0.4729, 0.0753, 0.8367], ["Ta", 0.6045, 0.984, 0.9196], ["O", 0.7098, 0.3878, 0.7675], ["Ta", 0.9474, 0.3459, 0.9154], ["Zr", 0.6047, 0.0189, 0.7496], ["O", 0.418, 0.2401, 0.6449], ["O", 0.3151, 0.7468, 0.4858], ["O", 0.6063, 0.1207, 0.8035], ["O", 0.9705, 0.2633, 0.5206], ["O", 0.7812, 0.6067, 0.8986], ["O", 0.5408, 0.8705, 0.7232], ["O", 0.9878, 0.7451, 0.942], ["O", 0.4636, 0.6402, 0.9493], ["O", 0.136, 0.1476, 0.8494], ["O", 0.6635, 0.7006, 0.9696], ["Ta", 0.9685, 0.6947, 0.6582], ["O", 0.518, 0.9235, 0.8639], ["O", 0.8429, 0.934, 0.5953], ["Zr", 0.2661, 0.6746, 0.5408], ["O", 0.0308, 0.556, 0.6386], ["O", 0.1823, 0.5824, 0.7807], ["O", 0.6381, 0.0711, 0.5685], ["O", 0.1525, 0.4936, 0.7057], ["O", 0.756, 0.2504, 0.4919], ["O", 0.3189, 0.6093, 0.8725], ["O", 0.6125, 0.8763, 0.6288], ["Zr", 0.2826, 0.2594, 0.8604], ["Zr", 0.3486, 0.8489, 0.7499], ["O", 0.8848, 0.5233, 0.7159], ["O", 0.4347, 0.9902, 0.7867], ["O", 0.1282, 0.7737, 0.5444], ["O", 0.5367, 0.6846, 0.6521], ["O", 0.6694, 0.8957, 0.801], ["O", 0.3594, 0.3669, 0.446], ["O", 0.3672, 0.6939, 0.7204], ["O", 0.8793, 0.7198, 0.5513], ["O", 0.9008, 0.3781, 0.9821], ["O", 0.4821, 0.2361, 0.5111], ["O", 0.6693, 0.3324, 0.8508], ["O", 0.7759, 0.5009, 0.5243], ["O", 0.4046, 0.7495, 0.5716], ["O", 0.4279, 0.2368, 0.8299], ["Ta", 0.3581, 0.5269, 0.9187], ["Zr", 0.2461, 0.4261, 0.7552], ["O", 0.687, 0.4571, 0.9542], ["Ta", 0.0789, 0.1461, 0.5177], ["O", 0.3311, 0.0806, 0.8739], ["O", 0.505, 0.8824, 0.951], ["O", 0.9751, 0.5086, 0.9142], ["Ta", 0.2859, 0.2107, 0.6047], ["O", 0.2779, 0.2617, 0.7168], ["O", 0.5717, 0.1258, 0.8885], ["O", 0.2113, 0.1295, 0.6512]]}, "definitions": "The barrier for holes is the channel's valence edge less the insulator's, and that for electrons is the insulator's conduction edge less the channel's. By our own rule, the glass's valence edge passes over one filled level for every 20 anions, which in oxides usually puts it 0.2 to 0.7 eV under the highest, and with nitrogen can put it further. Its conduction edge passes over up to as many empty levels that are spread over fewer than ten atoms.", "run_times": ["r²SCAN and HSE06 on the channel's crystal in our DFT code (8 atoms): 44 s on 16 vCPUs (Intel Xeon).", "melt, quench and vibrations of the glass with PET-MAD, 6 runs (97 atoms): 1,960 to 2,048 s each on 4 vCPUs (AMD EPYC).", "r²SCAN relaxation of the glass in our DFT code, 6 runs (97 atoms): 258 to 1,275 s each on 16 vCPUs (AMD EPYC, Intel Xeon).", "levels of the glass in our DFT code, once with HSE06 and twice with dielectric-dependent PBE0, 6 runs (97 atoms): 197 to 772 s each on 16 vCPUs (AMD EPYC, Intel Xeon).", "melt and quench of the insulator on the channel with PET-MAD, 10 runs (228 atoms): 1,030 to 2,503 s each on 16 vCPUs (AMD EPYC).", "r²SCAN relaxation of the stack in our DFT code, 10 runs (228 atoms): 184 to 448 s each on 16 vCPUs (AMD EPYC, Intel Xeon)."]}